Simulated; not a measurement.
{"formula": "Nb7Ni6", "space_group": "R-3m", "property": "electric field gradients and quadrupole couplings", "method": {"name": "r²SCAN", "program": "our DFT code", "known_error": "In our tests on 74 crystals, none a known magnet or with a U, 83 quadrupole couplings lay typically 10% from the measured ones, but small ones can be far off, and in four salts with nearly degenerate d orbitals Fe's Mössbauer splittings were mostly 1.6 to 3 times too large."}, "notes": ["The gradients are for atoms at rest. Vzz is the tensor's principal value of largest size. A coupling is the size of eQVzz/h, for the isotope's tabulated quadrupole moment Q (Stone, IAEA, INDC(NDS)-0833, 2021). A site's number counts its element's sites in the structure's order.", "The gradient at Ni is less sure than the known error says. In our repeats of gradients over 0.3 × 10²¹ V/m² that passed our other checks, our DFT code's and VASP's sizes differed by over a quarter at 17 of 48 sites of Ni and 12 of 44 of Ir, against 4% of all others.", "The gradients are those of the magnetic state, whose order, uneven filling of the orbitals or slight distortion can give a site a gradient or an asymmetry that the structure's symmetry forbids. Where it makes a site's atoms differ, the largest is given. An NQR line leaves out the hyperfine field of that order, which would split it."], "caution": "Some of these results are doubtful; see the notes after them.", "structure": {"cell": {"a": 4.903, "c": 26.81}, "sites": [["Nb", "3a", 0, 0, 0], ["Nb", "6c", 0, 0, 0.1642], ["Nb", "6c", 0, 0, 0.3468], ["Nb", "6c", 0, 0, 0.4513], ["Ni", "18h", 0.1637, 0.8363, 0.745]], "relaxed_in": "r²SCAN", "starting_structure": "a calculated one from the Materials Project"}, "values": {"sites": {"Nb1": {"Vzz_1e21_V_per_m2": -5.69, "asymmetry": 0.0, "Vzz_axis": "along c", "isotope": "93Nb", "quadrupole_coupling_size_MHz": 44.0, "highest_NQR_line_MHz": 7.34}, "Nb2": {"Vzz_1e21_V_per_m2": -9.04, "asymmetry": 0.0, "Vzz_axis": "along c", "isotope": "93Nb", "quadrupole_coupling_size_MHz": 69.9, "highest_NQR_line_MHz": 11.7}, "Nb3": {"Vzz_1e21_V_per_m2": -2.1, "asymmetry": 0.0, "Vzz_axis": "along c (towards a neighbouring Nb)", "isotope": "93Nb", "quadrupole_coupling_size_MHz": 16.2, "highest_NQR_line_MHz": 2.7}, "Nb4": {"Vzz_1e21_V_per_m2": 6.24, "asymmetry": 0.0, "Vzz_axis": "along c (towards a neighbouring Nb)", "isotope": "93Nb", "quadrupole_coupling_size_MHz": 48.2, "highest_NQR_line_MHz": 8.04}, "Ni": {"Vzz_1e21_V_per_m2": -0.7, "asymmetry": 0.31, "isotope": "61Ni", "quadrupole_coupling_size_MHz": 2.74, "highest_NQR_line_MHz": 1.39}}}, "ground_state": {"method": "r²SCAN", "program": "our DFT code", "energy_above_hull_meV_per_atom": 0, "magnetic_order": "ferromagnetic", "kind_of_order_is_decided_in_this_method": false}, "notes_on_the_results": {"notes": ["By Löwdin's projections, Nb1's d orbitals hold 4.55 electrons, and dxy + dx²−y² − (dxz + dyz)/2 − dz² is +0.04, with z along the axis of Vzz; Nb2's d orbitals hold 4.38 electrons, and dxy + dx²−y² − (dxz + dyz)/2 − dz² is +0.05, with z along the axis of Vzz; Nb4's d orbitals hold 4.41 electrons, and dxy + dx²−y² − (dxz + dyz)/2 − dz² is −0.26, with z along the axis of Vzz. These counts move charge from anions to cations, so they compare only between sites with like neighbours, and to about 0.03 electron. A positive imbalance makes Vzz more positive, but uneven p orbitals, which aren't counted, often outweigh it.", "At Ni, a coarser mesh of k-points may change the gradient by up to a quarter, or by 0.04 × 10²¹ V/m² where it is small.", "The remaining notes are on the crystal's structure and ground state.", "The magnetic order is undecided, since the lowest states are too close to rank with confidence. DFT often gives a metal weak moments that the real one lacks, so this one's may not be real."]}, "run_times": {"this_property": ["Our DFT code, r²SCAN single point with electric field gradients, 2 runs (13 atoms, spin-polarised): 58 s (500 k-points) and 1.7 min (1,323 k-points) on 16 vCPUs (Intel Xeon).", "Our DFT code, r²SCAN single point (13 atoms, 512 k-points, spin-polarised): 54 s on 16 vCPUs (AMD EPYC).", "Together these used 58 vCPU-minutes."]}}